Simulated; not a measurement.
{"formula": "MgHf12In3", "space_group": "P4/mmm", "property": "optical response and colour of a metal", "method": {"name": "r²SCAN", "program": "dft", "known_error": "In our tests on 21 metals, its reflectance near 633 nm missed the measured one by 4 percentage points in the median, but by 19 to 28 in copper, TiN and AuAl₂, and in an earlier test by 38 in VN."}, "notes": ["The spectrum is that of independent particles, without local fields or spin–orbit coupling. The free electrons' damping isn't calculated, but taken as 0.1 eV. The transitions between bands are smeared by 0.1 eV, and their lifetimes, which would smooth peaks and dips, are left out.", "A reflectance is a flat surface's at normal incidence, and the colour is that of its mirror reflection in daylight. They and ε are means over polarisations. The film is free-standing and has that mean ε, and the sunlight is AM1.5G. The sphere is far smaller than the wavelength, and a value for a range is a mean over photon energy.", "The lowest plasmon is taken as the first energy at which ε₁ rises through zero with an ε₂ under 2, or under 5 if that zero is sharp. The strongest peak of energy loss can lie far higher. Over 8 eV ε₁ often grazes zero, so the plasmon can be many eV wide, and another zero could have counted. Its energy hasn't been tested against measurement."], "structure": {"cell": {"a": 4.415, "c": 17.668}, "sites": [["Mg", "1a", 0, 0, 0], ["Hf", "1c", 0.5, 0.5, 0], ["Hf", "1d", 0.5, 0.5, 0.5], ["Hf", "2h", 0.5, 0.5, 0.2509], ["Hf", "4i", 0, 0.5, 0.125], ["Hf", "4i", 0, 0.5, 0.3751], ["In", "1b", 0, 0, 0.5], ["In", "2g", 0, 0, 0.2496]], "relaxed_in": "r²SCAN", "starting_structure": "a calculated one from the Alexandria database"}, "values": {"unscreened_plasma_energy_of_free_electrons_eV": 2.72, "least_unscreened_plasma_energy_over_polarisations_eV": 2.66, "polarisation_of_plasmon_and_onset": "none, as they are those of the mean ε", "lowest_plasmon_eV": 14.36, "interband_onset_eV": null, "reflectance_percent": {"450 nm": 53, "550 nm": 58, "633 nm": 61, "650 nm": 61}, "permittivity_at_633_nm": {"ε1": -5.3, "ε2": 24}, "interband_ε2": {"0.5 eV": 64, "0.75 eV": 57, "1 eV": 57, "1.25 eV": 43, "1.5 eV": 31, "2 eV": 23, "3 eV": 13, "5 eV": 6.8}, "plasmonic_quality_−ε1/ε2_at_633_nm": 0.22, "colour_CIELAB": {"L*": 81, "a*": 0, "b*": 5, "C*": 5}, "sunlight_absorbed_by_an_opaque_piece_percent": 38, "daylight_through_a_10_nm_film_percent": 22, "width_of_hyperbolic_range_eV": 0.0, "absorption_of_a_small_sphere_in_water_um2_per_um3": {"400 to 700 nm": 16, "700 to 1350 nm": 4.1}, "mean_interband_ε2_from_800_to_2500_nm": 50}, "ground_state": {"method": "r²SCAN", "program": "dft", "energy_above_hull_meV_per_atom": 27, "magnetic_order": "none"}, "notes_on_the_results": {"notes": ["The free electrons' plasma energy is 2.72 eV (2.7 across c and 2.8 along c). The mean ε₁ first rises through zero at 0.46 eV, but with an ε₂ of 73 that is too damped to count as a plasmon. The lowest zero that is sharp, or has little loss, is the plasmon at 14.36 eV.", "Up to 8 eV, the mean ε₂ of the transitions between bands has a local peak of 9.0 at 7.2 eV. It is already over 1 at 0.3 eV, the lowest energy that is looked at, so no onset is given. A clear window, in which it stays under 1 just above the plasmon, is looked for only where the plasmon lies under 5 eV.", "The absorption of a small sphere of it in water has no strong, clear peak between 0.5 and 5 eV, but rises to 78 μm² per μm³ by 5 eV. The sphere's plasmon needs ε₁ near −3.5 and a small ε₂.", "From 6.32 eV to 6.50 eV, ε₁ is negative for one polarisation and positive for another, and that is the widest of several such stretches. But to count as hyperbolic it has to be larger in size than ε₂ in both, and no such range is 0.05 eV wide. Within that stretch it comes nearest at 6.40 eV, where ε is −0.16 + 5.9i across c and 0.41 + 5.5i along c."]}, "run_times": {"this_property": ["r²SCAN single point with independent-particle optics (16 atoms, 196 k-points, 98-point k-mesh for the optics, 340 bands, k·p interpolation between the k-points): 6.7 min on 4 vCPUs (Intel Xeon)."]}}